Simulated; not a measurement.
{"formula": "CH5BN2S", "space_group": "Pnma", "property": "spin–orbit splittings at the band edges", "method": {"name": "r²SCAN with spin–orbit coupling", "program": "dft", "known_error": "In our tests on 11 semiconductors with no atom heavier than tellurium, r²SCAN's split-off energies were typically 5% under the measured ones (in Carrier and Wei, arXiv:cond-mat/0403409), while its gaps are usually too narrow, and its spin splittings have had only one test against measurement (Sakano et al., arXiv:1205.3005)."}, "notes": ["The bands, and so the gap, were made self-consistent with spin–orbit coupling, with no atom moved.", "The crystal has an inversion, which with time reversal keeps every level twofold, so no band's spins are split.", "Coordinates of k are in the reciprocal axes of the conventional cell.", "The remaining notes are on the crystal's structure and ground state.", "In a crystal of molecules, the gap in r²SCAN+rVV10 was typically 35 to 45% narrower than by G₀W₀ in our tests."], "structure": {"cell": {"a": 9.021, "b": 6.526, "c": 7.077}, "sites": [["C", "4c", 0.058, 0.25, 0.0885], ["H", "4c", 0.2432, 0.25, 0.5108], ["H", "8d", 0.1081, 0.1238, 0.6168], ["H", "8d", 0.1592, 0.596, 0.3242], ["B", "4c", 0.266, 0.25, 0.8185], ["N", "4c", 0.1529, 0.25, 0.9758], ["N", "4c", 0.1747, 0.25, 0.6266], ["S", "4c", 0.4274, 0.25, 0.2564]], "relaxed_in": "r²SCAN+rVV10", "starting_structure": "a measured one from the Crystallography Open Database"}, "values": {"r²SCAN_gap_without_the_coupling_eV": 4.23, "r²SCAN_gap_with_the_coupling_eV": 4.23, "valence_top_at": "near k = (0.33, 0, 0)", "conduction_bottom_at": "Γ", "valence_spin_splitting_meV": 0, "valence_spin_splitting_coefficient_α_eV_Å": 0, "conduction_spin_splitting_meV": 0, "conduction_spin_splitting_coefficient_α_eV_Å": 0}, "ground_state": {"method": "r²SCAN+rVV10", "program": "dft", "energy_above_hull_meV_per_atom": 264, "magnetic_order": "none"}, "notes_on_the_results": {"notes": ["Without the coupling, neither edge is a threefold level that lies clear of the other bands, so no split-off energy is given.", "The remaining notes are on the crystal's structure and ground state.", "Its volume ends 7% smaller than in the measured structure from which it began. The calculation leaves out thermal and zero-point expansion."]}, "run_times": {"this_property": ["r²SCAN single point (40 atoms, 24 k-points): 8 s on 4 vCPUs (AMD EPYC).", "r²SCAN single point (40 atoms, 96 k-points): 4 s on 16 vCPUs (AMD EPYC).", "r²SCAN single point with band energies, 3 runs (40 atoms, 24 k-points): from 5 s (bands at 12 k-points) to 9 s (bands at 53 k-points) on 16 vCPUs (Intel Xeon), summing to 21 s.", "r²SCAN+SOC single point with band energies (40 atoms, 24 k-points, with a search for the band edges over many further k-points): 19 s on 16 vCPUs (Intel Xeon).", "Together these used 12 vCPU-minutes."]}}